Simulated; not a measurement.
{"formula": "HfSnS3", "space_group": "Pnma", "property": "point defect", "of": {"defect": "Sn on Hf's site"}, "method": {"name": "r²SCAN+rVV10 supercell at one k-point, searched from several starting structures in PBEsol, corrected for its size, and set against HSE06's band edges", "program": "VASP 6.6.1, with our DFT code for the band edges and the permittivity, and pydefect 0.10.1 for the correction"}, "notes": ["Charges from +2 to −2 were calculated, in a supercell of 60 atoms whose images lie 9.9 Å apart. There, at one mean-value k-point, away from Γ, VASP relaxed 18 defect structures with PBEsol, and then, with r²SCAN+rVV10, the best at each charge that the defect held. A relaxation stops, often at its first step in the second functional, once it is predicted to gain under 4 meV more in the first or 8 meV in the second, and that gain is counted. One that runs out of steps may have up to 50 meV left. The size correction (after Kumagai and Oba) uses a static permittivity of 15 to 28 by axis.", "The remaining notes are on the crystal's structure and ground state.", "The gap in r²SCAN+rVV10 is typically 20 to 30% too narrow, by our tests."], "caution": "Some of these results are doubtful; see the notes after them.", "values": {"host_band_gap_eV": 1.67, "stable_charges": [0, -1, -2], "transition_levels": [{"charges": "0/-1", "above_valence_band_eV": 1.31, "below_conduction_band_eV": 0.36}, {"charges": "-1/-2", "above_valence_band_eV": 1.39, "below_conduction_band_eV": 0.28}], "formation_energy_with_fermi_level_at_valence_band_top_eV": {"0": 0.33, "-1": 1.64, "-2": 3.02}, "formation_energy_with_fermi_level_in_mid_gap_eV": 0.33, "growth_for_these_energies": {"favours_the_defect": "most", "chemical_potentials_from_elements_at_0_K_eV": {"Sn": -0.52, "Hf": -4.43}, "in_equilibrium_with": ["solid Sn₂S₃ from the Materials Project"]}, "opposite_growth": {"chemical_potentials_from_elements_at_0_K_eV": {"Sn": 0.0, "Hf": -3.21}, "in_equilibrium_with": ["elemental Sn", "solid HfS₂ from the Materials Project"], "adds_to_formation_energy_eV": 0.7}, "unpaired_electrons": {"0": 0, "-1": 1, "-2": 0}, "capture_of_a_carrier": {"charge_before": -1, "captures": "hole", "zero_phonon_line_eV": 1.31, "relaxation_energy_eV": 0.43, "mean_phonon_energy_meV": 28, "huang_rhys_factor": 15.4, "classical_barrier_to_nonradiative_capture_eV": 0.46, "emission_peak_if_radiative_eV": 0.88, "emission_width_at_300_K_eV": 0.37}}, "structure": {"cell": {"a": 9.232, "b": 3.694, "c": 13.888}, "sites": [["Hf", "4c", 0.1604, 0.25, 0.0498], ["Sn", "4c", 0.0439, 0.25, 0.6712], ["S", "4c", 0.0142, 0.25, 0.8933], ["S", "4c", 0.1723, 0.25, 0.4942], ["S", "4c", 0.2691, 0.25, 0.2158]], "relaxed_in": "r²SCAN+rVV10", "starting_structure": "a measured one from the Crystallography Open Database"}, "ground_state": {"method": "r²SCAN+rVV10", "program": "our DFT code", "energy_above_hull_meV_per_atom": 0, "magnetic_order": "none"}, "notes_on_the_results": {"notes": ["Aligned by the mean electrostatic potential, HSE06's valence-band top lies 0.20 eV below r²SCAN+rVV10's, and its conduction-band bottom 0.21 eV above r²SCAN+rVV10's, whose gap is 1.26 eV with the supercell's settings. These values leave out spin–orbit coupling, which hardly changes the ground state's gap. Unless it is said below, a deep level stays put while those edges move, so its depth changes by that edge's shift.", "At a charge of 0, it has 6 S at 2.52 to 2.60 Å, where Hf had 6 S at 2.51 to 2.58 Å. At a charge of −1, with one unpaired electron and 32% of the atoms' spin on one Sn, it has 6 S at 2.59 to 2.67 Å, where Hf had 6 S at 2.51 to 2.58 Å. At a charge of −2, it has 6 S at 2.69 to 2.79 Å, where Hf had 6 S at 2.51 to 2.58 Å.", "At a charge of −1 the defect can capture a hole from the valence-band top, which frees 1.31 eV. The atoms then move, by 3.9 amu^½ Å in mass-weighted distance, and give 0.43 eV to phonons, so the emission peaks at 0.88 eV. Of that relaxation, 0.12 eV is the correction for the cell's size, mostly for the ions' polarisation beyond it. The motion and its forces are only those within the cell. By the forces that set off that motion, the phonons' mean energy is 28 meV, and so the Huang–Rhys factor is 15. That makes the band 0.26 eV wide at half its height in the cold, and 0.37 eV at 300 K. The two states' parabolas cross 0.46 eV up, which is the classical barrier to capture without light. Any error in HSE06's gap passes into these energies. Stiff modes rule the phonons' mean energy, so the Huang–Rhys factor is a lower bound. In our tests in GaN, this method's emission peaks were 0.15 to 0.9 eV too low.", "That near the conduction-band bottom, and at so high a charge, (−1/−2) may not lie in the gap at all, given the error of the correction for the cell's size.", "With the Fermi level at the valence-band top, the formation energy is 1.44 eV at a charge of +2 and 2.16 eV at +1. By these runs those charges are never stable, and in a larger cell the defect may not keep them.", "With the Fermi level less than 0.16 eV below the conduction-band bottom its energy is below zero, so it would form until it had pushed the Fermi level back.", "The charge −1 is stable by only 0.04 eV, which is within this method's error, so it may not be stable at all. An electron that might trap itself beside it wasn't sought. Only the nearest neighbours are listed, so longer bonds may be left out."], "on_the_method": {"known_error": "This sort of defect wasn't checked systematically, but donors' levels deeper than 0.1 eV were 0.4 eV from measured ones on average, and anion vacancies' 0.6 eV; formation energies were 0.5 eV off for Schottky and Frenkel pairs, nearly all in halides, and a like calculation of neutral oxygen vacancies was 0.8 eV off."}}, "run_times": {"this_property": ["Our DFT code, r²SCAN single point, 2 runs (20 atoms): 7 s (20 k-points) and 30 s (84 k-points) on 4 vCPUs (AMD EPYC).", "Our DFT code, r²SCAN single point with band energies, 2 runs (20 atoms, 20 k-points): 11 s (bands at 20 k-points) and 14 s (bands at 92 k-points) on 16 vCPUs (AMD EPYC).", "Our DFT code, HSE06 single point with band energies (20 atoms, 32 k-points, bands at 4 k-points): 3.8 min on 32 vCPUs (AMD EPYC).", "Our DFT code, r²SCAN single point with band energies (20 atoms, 48 k-points, bands at 4 k-points): 32 s on 4 vCPUs (AMD EPYC).", "Our DFT code, r²SCAN DFPT Γ-point phonons, permittivity and Born charges with their ground state (20 atoms, 60 k-points, further k-points of its own for the field's response): 3.5 min on 16 vCPUs (AMD EPYC).", "pydefect, finite-size charge corrections, 21 runs: 2 to 4 s each on 4 vCPUs, summing to 45 s.", "Its runs, timed or not, include those on the perfect crystal, and any on an element, but not those behind its hull of competing phases."]}}